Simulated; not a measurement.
{"formula": "Pd4SbTe", "space_group": "Cmc2_1", "property": "Mössbauer parameters", "of": {"nucleus": "121Sb"}, "method": {"name": "r²SCAN", "program": "dft", "known_error": "In our tests its isomer shifts missed 16 measured ones by 0.5 mm/s on average, and its quadrupole couplings missed 83 measured ones of various elements, three of them Sb's, by 10% in the median."}, "notes": ["The parameters are for atoms at rest. Velocities are for the γ ray of 37.13 keV. The coupling is eQVzz, for the ground level's tabulated quadrupole moment Q of −543 mb (Stone, IAEA, INDC(NDS)-0833, 2021).", "The isomer shift is against InSb, from the density at the nucleus by a straight line that is fitted to the measured shifts of 16 sites. In our tests that line put InSb itself at +0.47 mm/s, and not at zero. How well it ranks similar crystals hasn't been tested.", "Spin–orbit coupling is left out, which can move the gradients at and beside Sb and Te. In our tests it moved some heavy elements' by next to nothing, and Bi's in Bi₂Se₃ by over half."], "values": {"sites": {"Sb": {"isomer_shift_mm_per_s": 0.84, "quadrupole_coupling_mm_per_s": -6.4, "Vzz_1e21_V_per_m2": 14.6, "asymmetry": 0.14, "Vzz_axis": "at 70° to its shortest bond (to Pd)"}}}, "structure": {"cell": {"a": 4.309, "b": 19.52, "c": 5.62}, "sites": [["Pd", "4a", 0, 0.0815, 0], ["Pd", "4a", 0, 0.1899, 0.3583], ["Pd", "4a", 0, 0.2165, 0.8429], ["Pd", "4a", 0, 0.3694, 0.135], ["Sb", "4a", 0, 0.3279, 0.5802], ["Te", "4a", 0, 0.0577, 0.5183]], "relaxed_in": "r²SCAN", "starting_structure": "a calculated one from the Alexandria database"}, "ground_state": {"method": "r²SCAN", "program": "dft", "energy_above_hull_meV_per_atom": 99, "magnetic_order": "none"}, "notes_on_the_results": {"notes": ["By Löwdin's projections, Sb's valence shell holds 1.59 s and 3.25 p electrons, of which the p orbital along the axis of Vzz holds 1.02 electrons, and the two across it 1.12 each on average. These counts move charge from anions to cations, so they compare only between sites with like neighbours, and to about 0.03 electron. In our tests an imbalance of under 0.2 electron followed the gradient poorly. In a few test crystals an s electron was worth about −19 mm/s of shift, and a p electron +1."]}, "run_times": {"this_property": ["r²SCAN single point with electric field gradients, 2 runs (12 atoms): 25 s (400 k-points) and 40 s (900 k-points) on 16 vCPUs (Intel Xeon).", "r²SCAN single point (12 atoms, 400 k-points): 46 s on 16 vCPUs (Intel Xeon).", "Together these used 30 vCPU-minutes."]}}